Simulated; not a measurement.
{"formula": "CoNiCuGe", "space_group": "F-43m", "property": "Bader charges", "method": {"name": "r²SCAN, with Bader's analysis of the density", "program": "our DFT code", "known_error": "In our tests on over 100 crystals, our DFT code's and VASP's mean charges of an element differed by 0.01 e in the median, and by about 0.3 e at most, in perchlorates, where our DFT code's match a calculation with all the electrons."}, "notes": ["A Bader charge is not an oxidation state: in a salt it's usually smaller, and in an alloy it also counts how the atoms share the space.", "Our own script averages the atoms' charges, and gives any maximum of the density on a bond between two like atoms of a non-metal or metalloid to those atoms.", "Electrons between the atoms, as in an electride, count as an atom's unless the density has a maximum there.", "The remaining notes are on the crystal's structure and ground state.", "r²SCAN puts the magnetic metals Cr, Fe and Co too low in energy beside many of their compounds, so one that has been made can seem unstable, most of all where that element is among its competing phases.", "r²SCAN can give a metal moments that are too large, or that the real one lacks, and can choose the wrong order."], "values": {"mean_charges_e": {"Co": 0.07, "Ni": -0.15, "Cu": 0.06, "Ge": 0.03}, "mean_basin_volumes_Å3": {"Co": 10.8, "Ni": 11.1, "Cu": 10.6, "Ge": 13.2}}, "structure": {"cell": {"a": 5.679}, "sites": [["Co", "4a", 0, 0, 0], ["Ni", "4b", 0.5, 0.5, 0.5], ["Cu", "4c", 0.25, 0.25, 0.25], ["Ge", "4d", 0.75, 0.75, 0.75]], "relaxed_in": "r²SCAN", "starting_structure": "a calculated one from the Open Quantum Materials Database"}, "ground_state": {"method": "r²SCAN", "program": "our DFT code", "energy_above_hull_meV_per_atom": 50, "magnetic_order": "antiferromagnetic"}, "run_times": {"this_property": ["Our DFT code, r²SCAN single point with Bader charges (8 atoms, 864 k-points, spin-polarised): 2.3 min on 4 vCPUs (AMD EPYC)."]}}